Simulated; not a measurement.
{"formula": "PaOI2", "space_group": "R3m", "property": "relaxed structure and formation energy", "method": {"name": "r²SCAN+rVV10", "program": "dft", "known_error": "On compounds of Pa to Cm in our tests, with or without rVV10, it missed over 50 measured formation enthalpies by 0.07 to 0.08 eV per atom and 147 volumes by 2.2% on average. Its competing phases and elements may have used any of our builds. Put on one zero, their energies agreed within 0.13 meV per atom in nine of ten, but about one magnetic run in fifty ended in another state."}, "notes": ["The values with spin–orbit coupling rest on a further run, with no atom moved and the spins started along c. All the others leave it out. With Pa to Cm we haven't tested the coupling's effect on the formation energy against measurement, and it can differ much between functionals and between programs.", "The hull is built from a list of measured and predicted phases of these elements, in the same method. Most of those were relaxed by a learned potential and then loosely by DFT, which in a few left the potential's cell as it was.", "In our tests the cohesive energies of Th to Cm missed by up to 1 eV per atom.", "A label such as I1 counts that element's sites, in the structure's order.", "The formation energy is relative to tetragonal Pa, O₂ molecules and solid I₂.", "Our list of phases has no other structure of this formula, so none was compared.", "Few compounds of Pa have been made, so a missing competing phase is likelier than usual.", "A partly filled 5f shell has several states in r²SCAN, and a calculation can end in one that is up to 0.1 eV per atom above the lowest, with another gap and another ranking of the magnetic orders.", "The moments on protactinium are the spins alone, without the orbital moment, which opposes the spin and is usually as large or larger. The real moments on protactinium, and their order, may be quite different, or they may vanish.", "Protactinium has no stable isotope, so this crystal is radioactive.", "r²SCAN+rVV10 can choose the wrong magnetic order, or give one to a crystal that really has none."], "caution": "Some of these results are doubtful; see the notes after them.", "structure": {"cell": {"a": 3.899, "c": 24.705}, "sites": [["Pa", "3a", 0, 0, 0], ["O", "3a", 0, 0, 0.3333], ["I", "3a", 0, 0, 0.5705], ["I", "3a", 0, 0, 0.7628]], "relaxed_in": "r²SCAN+rVV10", "before_relaxation": {"source": "a calculated one from the Alexandria database", "space_group": "R3m", "cell": {"a": 3.922, "c": 26.945}, "sites": [["Pa", "3a", 0, 0, 0], ["O", "3a", 0, 0, 0.3333], ["I", "3a", 0, 0, 0.5783], ["I", "3a", 0, 0, 0.755]]}}, "values": {"formation_energy_eV_per_atom": -2.221, "energy_above_hull_meV_per_atom": 0, "cohesive_energy_eV_per_atom": 5.37, "band_gap_eV": 0.07, "gap_is_direct": true, "least_direct_gap_eV": 0.07, "density_g_per_cm3": 7.67, "volume_Å3_per_atom": 27.11, "magnetic_order": "ferromagnetic", "kind_of_order_is_decided_in_this_method": false, "net_moment_μB_per_formula_unit": 1.0, "formation_energy_with_spin_orbit_eV_per_atom": -2.219, "band_gap_with_spin_orbit_eV": 0.0, "dimensions_of_bonding": 2, "is_polar": true, "nearest_neighbours_Å": {"Pa–O": 2.25, "Pa–I": 3.27}, "neighbours": {"Pa": "3 O at 2.25 Å and 6 I at 3.27 Å [PaO₃I₆ tricapped trigonal prism]", "O": "3 Pa at 2.25 Å", "I1": "3 Pa at 3.27 Å", "I2": "3 Pa at 3.27 Å"}, "shortest_distances_of_other_pairs_Å": {"Pa–Pa": 3.9}, "lowest_mixture_of_other_formulas": [{"formula": "PaI4", "space_group": "P2_1/c", "share_of_atoms": 0.625, "formation_energy_eV_per_atom": -1.122, "structure_is_by_analogy": true}, {"formula": "PaO2", "space_group": "Fm-3m", "share_of_atoms": 0.375, "formation_energy_eV_per_atom": -3.884, "structure_is_from": "the Materials Project"}], "energy_above_that_mixture_meV_per_atom": -63}, "notes_on_the_results": {"notes": ["DFT reaches this structure both by itself and after a learned potential has taken the relaxation's first steps. No distortion of lower symmetry was looked for, except any that an order of spins or orbitals brings, so the crystal may be unstable against one.", "Another state ties with parallel spins, which are shown by convention.", "Through its 3 O and 6 I, Pa shares faces with 6 Pa.", "The strongest bonds, judged by their lengths, form layers, and the shortest contact between those is I–I at 4.15 Å.", "The magnetic order is undecided, since the lowest states are too close to rank with confidence.", "The band gap is direct, at a point near k = (0.33, 0.33, 0). Both edges of the gap belong to the majority spin. r²SCAN puts the filled 5f levels of protactinium too high and the empty ones too low, so the real gap may be much wider than r²SCAN's, as it was by 1.5 to 2 eV in our tests of three dioxides. Here k is in the reciprocal axes of the conventional cell.", "With spin–orbit coupling it has no gap, as the valence and conduction bands, of both spins together, overlap by at least 0.06 eV."]}, "run_times": {"relaxation_and_ground_state": ["The learned potential PET-MAD, first guess at the structure, which DFT may not use (4 atoms): 18 s on 4 vCPUs (AMD EPYC).", "r²SCAN+rVV10 single point, 11 runs: from 7 s (4 atoms, 242 k-points, light settings) to 19 s (4 atoms, 400 k-points, spin-polarised) on 4 vCPUs, summing to 2.5 min.", "r²SCAN+rVV10 single point, 6 runs (spin-polarised, light settings): from 8 s to 26 s (both of those: 16 atoms, 64 k-points) on 16 vCPUs, summing to 81 s.", "r²SCAN+rVV10 relaxation, 3 runs (4 atoms, spin-polarised): from 11 s (100 k-points, 2 steps) to 29 s (242 k-points, 7 steps) on 4 vCPUs (AMD EPYC), summing to 58 s.", "r²SCAN+rVV10 relaxation, 4 runs (spin-polarised): from 8 s (4 atoms, 400 k-points, 2 steps) to 24 s (4 atoms, 2,646 k-points, 2 steps) on 16 vCPUs (AMD EPYC), summing to 56 s.", "r²SCAN+rVV10 single point with band energies (4 atoms, 400 k-points, bands at 151 k-points, spin-polarised): 15 s on 16 vCPUs (Intel Xeon).", "r²SCAN+rVV10 single point with band energies, 2 runs (4 atoms, spin-polarised): 8 s (121 k-points, bands at 14 k-points) and 24 s (400 k-points, bands at 13 k-points) on 4 vCPUs (AMD EPYC).", "r²SCAN+rVV10+SOC single point with band energies (4 atoms, 121 k-points, bands at 14 k-points): 23 s on 4 vCPUs (AMD EPYC).", "r²SCAN+rVV10+SOC single point with band energies (4 atoms, 121 k-points, with a search for the band edges over many further k-points): 12 s on 16 vCPUs (AMD EPYC).", "Together these used 63 vCPU-minutes."]}}